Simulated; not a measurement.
{"formula": "ZnO", "space_group": "P6_3mc", "property": "point defect", "of": {"defect": "interstitial Li"}, "method": {"name": "HSE06 supercell at one k-point, with the atoms held where r²SCAN left them after a search in PBEsol, and corrected for its size", "program": "VASP 6.6.1, with our DFT code for the band gap and the permittivities, and pydefect 0.10.1 for the correction"}, "notes": ["Charges from +1 to −1 were calculated, in a supercell of 108 atoms whose images lie 9.7 Å apart. There, at one mean-value k-point, away from Γ, VASP relaxed eight defect structures with PBEsol, and then, with r²SCAN, the best at each charge that the defect held. A relaxation stops, often at its first step in the second functional, once it is predicted to gain under 4 meV more in the first or 8 meV in the second, and that gain is counted. One that runs out of steps may have up to 50 meV left. The size correction (after Kumagai and Oba) uses a static permittivity of 9.1 to 9.4 by axis.", "Only its likeliest places were calculated, so a lower one may have been missed. Only the nearest neighbours are listed, so longer bonds may be left out.", "The remaining notes are on the crystal's structure and ground state.", "A crystal with this formula and space group has been made, but this one began from another, predicted structure, and needn't have the same arrangement of atoms.", "The gap of an oxide of Zn, Cd, In or tetravalent Sn in r²SCAN is often half the real one."], "caution": "Some of these results are doubtful; see the notes after them.", "structure": {"cell": {"a": 3.224, "c": 15.732}, "sites": [["Zn", "2a", 0, 0, 0], ["Zn", "2b", "1/3", "2/3", 0.1665], ["Zn", "2b", "1/3", "2/3", 0.8333], ["O", "2a", 0, 0, 0.1252], ["O", "2b", "1/3", "2/3", 0.292], ["O", "2b", "1/3", "2/3", 0.9588]], "relaxed_in": "r²SCAN", "starting_structure": "a calculated one from the Open Quantum Materials Database"}, "values": {"host_band_gap_eV": 2.44, "stable_charges": [1, 0], "transition_levels": [{"charges": "+1/0", "above_valence_band_eV": 2.41, "below_conduction_band_eV": 0.03, "kind": "shallow donor"}]}, "ground_state": {"method": "r²SCAN", "program": "our DFT code", "energy_above_hull_meV_per_atom": 6, "magnetic_order": "none"}, "notes_on_the_results": {"notes": ["VASP then ran HSE06 on two of the defect's structures and on the perfect cell, with the atoms held. Those are the states that were stable in r²SCAN or might become so, and the hybrid hasn't tested any other charge. The valence-band top is the perfect cell's highest level, moved by r²SCAN's step from its k-point to the true top, and the gap of 2.4 eV is HSE06's by our DFT code.", "As the Fermi level rises through the gap, the defect's charge goes from +1 to 0. (+1/0) is shallow: no deeper state of its electron was found, and a hydrogen-like model with a calculated band mass of 0.2 free-electron masses binds it by roughly 0.032 eV. No negative state was found to be stable in the gap.", "Counting from the valence-band top, the study from r²SCAN's energies, in the same gap, has (+1/0) shallow, about 0.032 eV from the conduction-band bottom by a hydrogen-like model.", "At a charge of +1, it has 4 O at 1.89 Å.", "A shallow level's depth isn't the hybrid's own, since the model takes its mass and permittivity from the study in r²SCAN. HSE06 often makes so wide a gap too narrow, by a few tenths of an eV or, in the widest, by over 2 eV, so levels may lie further from one edge or both than is given, and one just inside the true gap may be missed.", "The remaining notes are on the crystal's structure and ground state.", "The crystal lies 6 meV per atom above another structure of this formula, a measured one (COD 2300450) in space group P6_3mc too but with its atoms arranged differently."], "on_the_method": {"known_error": "This sort of defect wasn't checked systematically, but donors' levels deeper than 0.1 eV were 0.3 eV from measured ones on average, and anion vacancies' 0.5 eV."}}, "run_times": {"this_property": ["Our DFT code, r²SCAN single point (12 atoms, 98 k-points): 8 s on 4 vCPUs (AMD EPYC).", "Our DFT code, HSE06 single point (12 atoms, 162 k-points): 40 s on 16 vCPUs (AMD EPYC).", "Our DFT code, r²SCAN single point with band energies (12 atoms, 162 k-points, bands at 4 k-points): 9 s on 4 vCPUs (AMD EPYC).", "Our DFT code, r²SCAN DFPT Γ-point phonons, permittivity and Born charges with their ground state (12 atoms, 200 k-points, 675-point k-mesh for the density and further k-points of its own for the field's response): 90 s on 16 vCPUs (AMD EPYC).", "pydefect, finite-size charge corrections, 9 runs: 3 to 4 s each on 4 vCPUs (AMD EPYC), summing to 28 s.", "Its runs, timed or not, include those on the perfect crystal, and the semilocal search for the defect's structures."]}}